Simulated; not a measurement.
{"formula": "Ba3In(BO3)3", "space_group": "R-3", "property": "Seebeck coefficient against doping and temperature", "of": {"carriers": "holes"}, "method": {"name": "Boltzmann equation at a constant relaxation time, on HSE06's bands with spin–orbit coupling, as our own script fitted them to its levels and r²SCAN's", "program": "The DFT code and BoltzTraP2 26.3.1", "known_error": "In our only tests with gaps over 1 eV in r²SCAN, on three oxides and TiCoSb, whose gaps reach 2.2 eV, it fell short of all 14 measured coefficients, typically by a third."}, "notes": ["BoltzTraP2 interpolated the bands from 92 k-points that symmetry leaves distinct, and misses further points near the edges by about 2 meV.", "Each mass is that of one parabolic band with as many holes and the same conductivity or Seebeck coefficient.", "The values without an axis are for grains of all orientations side by side.", "While one sign of carrier conducts, the coefficient depends on how the relaxation time changes with energy, and not on its length. The second set of values has scattering in proportion to the density of states, which in doped crystals missed measurements by more, nearly always falling short, and sometimes had the wrong sign.", "Doping only moves the Fermi level in the static crystal's bands, which is crude at 10²¹ per cm³. Phonon drag and polarons are left out, and whether the crystal can be so doped or so heated isn't calculated.", "The remaining notes are on the crystal's structure and ground state.", "The gap in r²SCAN is typically 20 to 30% too narrow, by our tests."], "caution": "Some of these results are doubtful; see the notes after them.", "values": {"net_doping_per_cm3": [1e+18, 1e+19, 1e+20, 1e+21], "seebeck_coefficient_microvolt_per_K": {"300 K": [793, 594, 396, 199], "600 K": [828, 629, 431, 230], "900 K": [846, 648, 449, 248]}, "seebeck_coefficient_with_scattering_by_density_of_states_microvolt_per_K": {"300 K": [798, 600, 403, 212], "600 K": [840, 642, 444, 243], "900 K": [856, 658, 459, 258]}, "seebeck_coefficient_by_axis_microvolt_per_K": {"a": {"300 K": [795, 596, 398, 200], "600 K": [828, 629, 430, 229], "900 K": [843, 645, 446, 245]}, "c": {"300 K": [785, 587, 389, 192], "600 K": [829, 631, 432, 232], "900 K": [856, 658, 459, 260]}}, "conductivity_over_relaxation_time_1e18_per_ohm_m_s": {"300 K": [0.0021, 0.021, 0.21, 2.0], "600 K": [0.0017, 0.017, 0.17, 1.6], "900 K": [0.0014, 0.014, 0.14, 1.3]}, "conductivity_over_relaxation_time_by_axis_1e18_per_ohm_m_s": {"a": {"300 K": [0.0026, 0.026, 0.26, 2.4], "600 K": [0.002, 0.02, 0.2, 1.9], "900 K": [0.0017, 0.017, 0.16, 1.6]}, "c": {"300 K": [0.0013, 0.013, 0.13, 1.2], "600 K": [0.00097, 0.0097, 0.097, 0.93], "900 K": [0.00082, 0.0082, 0.082, 0.79]}}, "fermi_level_below_the_valence_band_top_eV": {"300 K": [-0.19, -0.13, -0.07, -0.01], "600 K": [-0.42, -0.3, -0.18, -0.05], "900 K": [-0.66, -0.48, -0.3, -0.11]}, "conductivity_mass_in_electron_masses": {"300 K": [13, 13, 13, 14], "600 K": [17, 17, 17, 18], "900 K": [20, 20, 21, 21]}, "seebeck_mass_in_electron_masses": {"300 K": [10, 10, 10, 9.5], "600 K": [6.7, 6.7, 6.6, 6.2], "900 K": [5.1, 5.1, 5.1, 4.8]}, "highest_power_factor_over_relaxation_time_1e10_W_per_m_K2_s": {"300 K": 7.9, "600 K": 8.5, "900 K": 8.1}, "doping_at_that_power_factor_per_cm3": {"300 K": 1e+21, "600 K": 1e+21, "900 K": 1e+21}, "seebeck_coefficient_at_that_power_factor_microvolt_per_K": {"300 K": 199, "600 K": 230, "900 K": 248}, "gap_of_these_bands_eV": 5.46}, "structure": {"cell": {"a": 12.781, "c": 9.401}, "sites": [["Ba", "18f", 0.0388, 0.4701, 0.3055], ["In", "3a", 0, 0, 0], ["In", "3b", 0, 0, 0.5], ["B", "18f", 0.0553, 0.1864, 0.235], ["O", "18f", 0.0114, 0.2579, 0.1866], ["O", "18f", 0.032, 0.8834, 0.1451], ["O", "18f", 0.0496, 0.1621, 0.3799]], "relaxed_in": "r²SCAN", "starting_structure": "a calculated one from the Materials Project"}, "ground_state": {"method": "r²SCAN", "program": "dft", "energy_above_hull_meV_per_atom": 0, "magnetic_order": "none"}, "notes_on_the_results": {"notes": ["The holes are so heavy that they may hop rather than move in bands, which the calculation assumes.", "The bands are r²SCAN's, corrected by a fit to HSE06's own levels at 34 k-points. Near the edges the fit misses a point that is left out of it by about 2 meV, on average.", "The bands have a gap of 5.46 eV, against a gap of 4.37 eV in r²SCAN with spin–orbit coupling.", "Within 0.3 eV of their top, the valence bands have maxima at the zone-boundary point k = (0, 1, 0.5) (one valley), at the zone-boundary point k = (0, 1, 0.5) (one valley, 0.03 eV lower), at Γ (one valley, 0.18 eV lower), at the zone-boundary point k = (0, 1, 0.5) (one valley, 0.23 eV lower) and further off at other points. Here k is in the reciprocal axes of the conventional cell. Valleys with a barrier of under 15 meV between them count as one.", "The highest power factor is sought among the dopings of 10¹⁷ to 10²¹ per cm³ that give the coefficient the carriers' own sign, and leave the Fermi level within 0.5 eV of the gap. At 300, 600 and 900 K it is still rising at one of those limits."]}, "run_times": {"this_property": ["r²SCAN+SOC single point with band energies, 6 runs (32 atoms, 3×3×3 k-mesh): from 16 s (bands at 4 k-points) to 55 s (bands at 41 k-points) on 16 vCPUs (AMD EPYC), summing to 3.6 min.", "Gaussian-process model of a hybrid's correction to the bands, 3 runs: 1 to 2 s each on 4 vCPUs (Intel Xeon), summing to 4 s.", "HSE06+SOC single point with band energies, 4 runs (32 atoms, 2×2×2 k-mesh, light settings): from 96 s (bands at 6 k-points) to 2.5 min (bands at 9 k-points) on 32 vCPUs (AMD EPYC), summing to 7.8 min.", "BoltzTraP2, band interpolation and Boltzmann transport (32 atoms, 19 bands, 92 irreducible k-points): 6 s on 4 vCPUs (Intel Xeon).", "BoltzTraP2, band interpolation and search for valleys (32 atoms, 19 bands, 92 irreducible k-points): 2 s on 4 vCPUs (Intel Xeon).", "Together these used 5.2 vCPU-hours."]}}